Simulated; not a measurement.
{"formula": "Mg5Ga5Al2", "space_group": "C2/m", "property": "plasma frequency and Fermi velocity", "method": {"name": "r²SCAN", "program": "The DFT code and BoltzTraP2 26.3.1", "known_error": "In our tests on 28 metals, its plasma frequencies missed the measured ones by 13% in the median and were mostly too high, most of all in the magnets Fe and FeSn, at 1.7 and 2.6 times the measured."}, "notes": ["BoltzTraP2 interpolated the bands from 14672 irreducible k-points. The sums over the Fermi surface are at 300 K, without spin–orbit coupling. The plasma frequency is Drude's, unscreened. All electrons are taken to have one mean free path λ, which isn't calculated. Correlations that make electrons heavier are left out."], "structure": {"cell": {"a": 14.687, "b": 4.363, "c": 9.012, "beta": 128.41}, "sites": [["Mg", "2a", 0, 0, 0], ["Mg", "4i", 0.0816, 0, 0.7606], ["Mg", "4i", 0.1844, 0, 0.5384], ["Ga", "2d", 0, 0.5, 0.5], ["Ga", "4i", 0.27, 0, 0.1764], ["Ga", "4i", 0.4276, 0, 0.7277], ["Al", "4i", 0.3514, 0, 0.9566]], "relaxed_in": "r²SCAN", "starting_structure": "a calculated one from the Alexandria database"}, "values": {"plasma_frequency_eV": 6.32, "rms_fermi_velocity_1e5_m_per_s": 9.19, "resistivity_times_mean_free_path_1e-16_ohm_m2": 12.0, "lowest_plasma_frequency_eV": 6.04, "highest_plasma_frequency_eV": 6.53, "resistivity_times_mean_free_path_along_best_axis_1e-16_ohm_m2": 11.3, "resistivity_times_mean_free_path_along_worst_axis_1e-16_ohm_m2": 12.4}, "ground_state": {"method": "r²SCAN", "program": "dft", "energy_above_hull_meV_per_atom": 73, "magnetic_order": "none"}, "notes_on_the_results": {"notes": ["The plasma frequency is 6.53 eV at 3° from the normal to the bc plane, 6.37 at 3° from c and 6.04 along b, with a root mean square of 6.32. On their own k-mesh, these sums have 0.34 states per eV and atom at the Fermi level.", "The resistivity times λ is 11.3 × 10⁻¹⁶ Ω m² at 8° from the normal to the bc plane, 12.3 at 8° from c and 12.4 along b, with a harmonic mean of 12.0."]}, "run_times": {"this_property": ["r²SCAN single point with band energies, 19 runs (12 atoms, 225 k-points): from 10 s (bands at 104 k-points) to 53 s (bands at 2,096 k-points) on 16 vCPUs (AMD EPYC), summing to 11 min.", "BoltzTraP2, band interpolation and Boltzmann transport, 4 runs (12 atoms): from 8 s (7 bands, 104 irreducible k-points) to 23 s (6 bands, 1,876 irreducible k-points) on 4 vCPUs (Intel Xeon), summing to 51 s.", "BoltzTraP2, band interpolation and Boltzmann transport, 2 runs (12 atoms, 7 bands): 1.7 min (5,121 irreducible k-points) and 15 min (14,672 irreducible k-points) on 32 vCPUs (AMD EPYC).", "Together these used 12 vCPU-hours."]}}